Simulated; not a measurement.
{"formula": "Ca2Al2Sn2O9", "space_group": "Pbcn", "property": "point defect", "of": {"defect": "Sm on Ca's site"}, "method": {"name": "r²SCAN supercell at one k-point, searched from several starting structures in PBEsol, corrected for its size, and set against HSE06's band edges, with the 4f electrons of Sm held in the core, as many as Sm³⁺ has", "program": "VASP 6.6.1, with our DFT code for the band edges and the permittivity, and pydefect 0.10.1 for the correction", "known_error": "This sort of defect wasn't checked systematically, but donors' levels deeper than 0.1 eV were 0.4 eV from measured ones on average, and anion vacancies' 0.6 eV; any level at which the 4f shell of Sm gains or loses an electron is missing, and so is any charge that needs one; formation energies were 0.5 eV off for Schottky and Frenkel pairs, nearly all in halides, and a like calculation of neutral oxygen vacancies was 0.8 eV off."}, "notes": ["Charges from +1 to −1 were calculated, in a supercell of 120 atoms whose images lie 10.5 Å apart. There, at one mean-value k-point, away from Γ, VASP relaxed eleven defect structures with PBEsol, and then, with r²SCAN, the best at each charge that the defect held. A relaxation stops, often at its first step in the second functional, once it is predicted to gain under 4 meV more in the first or 8 meV in the second, and that gain is counted. One that runs out of steps may have up to 50 meV left. The size correction (after Kumagai and Oba) uses a static permittivity of 9.0 to 9.9 by axis.", "The remaining notes are on the crystal's structure and ground state.", "The gap in r²SCAN is typically 20 to 30% too narrow, by our tests."], "caution": "Some of these results are doubtful; see the notes after them.", "values": {"host_band_gap_eV": 4.84, "stable_charges": [1, 0], "further_charges_may_be_stable": true, "transition_levels": [{"charges": "+1/0", "above_valence_band_eV": null, "below_conduction_band_eV": null}], "formation_energy_with_fermi_level_at_valence_band_top_eV": {"+1": -3.15, "0": null, "-1": 6.73}, "formation_energy_with_fermi_level_in_mid_gap_eV": -0.74, "growth_for_these_energies": {"favours_the_defect": "most", "chemical_potentials_from_elements_at_0_K_eV": {"Sm": -5.47, "Ca": -4.01}, "in_equilibrium_with": ["elemental Sn", "solid Al₂O₃ from the Materials Project", "solid SmAlO₃ from the Materials Project", "solid Sm₂Sn₂O₇ from the Materials Project"]}, "unpaired_electrons_outside_4f_shells": {"+1": 0, "0": 1}}, "structure": {"cell": {"a": 8.995, "b": 5.5, "c": 14.914}, "sites": [["Ca", "8d", 0.0669, 0.1376, 0.1459], ["Al", "8d", 0.1568, 0.3093, 0.5286], ["Sn", "8d", 0.1554, 0.3661, 0.834], ["O", "4c", 0, 0.4732, 0.25], ["O", "8d", 0.0146, 0.2279, 0.9259], ["O", "8d", 0.1618, 0.3089, 0.4095], ["O", "8d", 0.1674, 0.0353, 0.7723], ["O", "8d", 0.2271, 0.4199, 0.0717]], "relaxed_in": "r²SCAN", "starting_structure": "a measured one from the Crystallography Open Database"}, "ground_state": {"method": "r²SCAN", "program": "our DFT code", "energy_above_hull_meV_per_atom": 0, "magnetic_order": "none"}, "notes_on_the_results": {"notes": ["Aligned by the mean electrostatic potential, HSE06's valence-band top lies 0.83 eV below r²SCAN's, and its conduction-band bottom 0.21 eV above r²SCAN's, whose gap is 3.79 eV with the supercell's settings. These values leave out spin–orbit coupling, which hardly changes the ground state's gap. Unless it is said below, a deep level stays put while those edges move, so its depth changes by that edge's shift.", "It isn't known whether the defect can turn negative.", "At a charge of +1, it has 7 O at 2.29 to 2.57 Å, where Ca had 7 O at 2.30 to 2.61 Å. At a charge of 0 the defect has the localised electron. 37% of its orbital is on one Sn, with 36% in all on four O nearby. The Sn's 6 bonds to O, of 2.05 to 2.20 Å, lengthen by between 0.10 and 0.16 Å.", "At a charge of −1 it or the atoms near it can rearrange, but the best such structure that was found misses being stable by 0.47 eV where it comes nearest: it has 8 O at 2.34 to 2.64 Å, where Ca had 7 O at 2.30 to 2.61 Å, and one O atom has moved 0.9 Å towards the defect's site.", "The following capture's numbers are only for information, and aren't settled, since the energy of one of its two charges isn't. At a charge of 0 the defect can capture a hole from the valence-band top, which frees 4.58 eV. The atoms then move, by 2.0 amu^½ Å in mass-weighted distance, and give 1.25 eV to phonons, so the emission peaks at 3.33 eV. Of that relaxation, 0.29 eV is the correction for the cell's size, mostly for the ions' polarisation beyond it. The motion and its forces are only those within the cell. By the forces that set off that motion, the phonons' mean energy is 66 meV, and so the Huang–Rhys factor is 19. That makes the band 0.68 eV wide at half its height in the cold, and 0.73 eV at 300 K. The two states' parabolas cross 2.2 eV up, which is the classical barrier to capture without light. Any error in HSE06's gap passes into these energies.", "The 4f electrons of Sm are held in the core, so any band edge, level or trapping that they would bring is left out. At a charge of −1 the extra electrons spread widely from each of the search's usual starting structures that settled in PBEsol, whose conduction band lies too low. So four distorted starting structures were relaxed again at a k-point where that band lies 0.77 eV higher. The lowest structure that kept those electrons localised was relaxed in r²SCAN at the usual k-point, and kept them there too.", "At a charge of 0 the electron is loosely trapped. In our tests such ones came out up to 1.1 eV deeper than in HSE06, so that charge's energy and levels aren't settled.", "These numbers aren't settled, and are only for information. With the Fermi level at the valence-band top, the formation energy came out at 1.43 eV at a charge of 0. A localised carrier's energy is from an orbital of the distorted cell without it, and moves with its band edge from r²SCAN to HSE06. Counted from the valence-band top, the runs put the level (+1/0) at 4.58 eV.", "O₂ is taken as no richer than at 1000 K and 1 bar, and all else is at 0 K. With the Fermi level less than 3.15 eV above the valence-band top its energy is below zero, so it would form until it had pushed the Fermi level back.", "Only the nearest neighbours are listed, so longer bonds may be left out. HSE06 often makes so wide a gap too narrow, by a few tenths of an eV or, in the widest, by over 2 eV, so levels may lie further from one edge or both than is given, and one just inside the true gap may be missed. The edges' error also passes into the formation energies of charged states, and of those with a shallow or localised carrier."]}, "run_times": {"this_property": ["Our DFT code, HSE06 single point with band energies (60 atoms, 8 k-points, bands at 1 k-point): 2.9 min on 32 vCPUs (Intel Xeon).", "Our DFT code, r²SCAN single point with band energies (60 atoms, 30 k-points, bands at 4 k-points): 17 s on 16 vCPUs (Intel Xeon).", "Our DFT code, r²SCAN DFPT Γ-point phonons, permittivity and Born charges with their ground state (60 atoms, 12 k-points, further k-points of its own for the field's response): 10 s on one H100 GPU.", "pydefect, finite-size charge corrections, 18 runs: 2 to 5 s each on 4 vCPUs (AMD EPYC), summing to 51 s.", "Its runs, timed or not, include those on the perfect crystal, and any on an element, but not those behind its hull of competing phases."]}}